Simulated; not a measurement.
{"formula": "Rh6Ge2Si", "space_group": "P-62m", "property": "optical response and colour of a metal", "method": {"name": "r²SCAN", "program": "dft", "known_error": "In our tests on 21 metals, its reflectance near 633 nm missed the measured one by 4 percentage points in the median, but by 19 to 28 in copper, TiN and AuAl₂, and in an earlier test by 38 in VN."}, "notes": ["The spectrum is that of independent particles, without local fields or spin–orbit coupling. The free electrons' damping isn't calculated, but taken as 0.1 eV. The transitions between bands are smeared by 0.1 eV, and their lifetimes, which would smooth peaks and dips, are left out.", "A reflectance is a flat surface's at normal incidence, and the colour is that of its mirror reflection in daylight. They and ε are means over polarisations. The film is free-standing and has that mean ε, and the sunlight is AM1.5G. The sphere is far smaller than the wavelength, and a value for a range is a mean over photon energy.", "The lowest plasmon is taken as the first energy at which ε₁ rises through zero with an ε₂ under 2, or under 5 if that zero is sharp. The strongest peak of energy loss can lie far higher. Over 8 eV ε₁ often grazes zero, so the plasmon can be many eV wide, and another zero could have counted. Its energy hasn't been tested against measurement."], "structure": {"cell": {"a": 6.255, "c": 3.725}, "sites": [["Rh", "3f", 0.2525, 0, 0], ["Rh", "3g", 0.6043, 0, 0.5], ["Ge", "2c", "1/3", "2/3", 0], ["Si", "1b", 0, 0, 0.5]], "relaxed_in": "r²SCAN", "starting_structure": "a calculated one from the Open Quantum Materials Database"}, "values": {"unscreened_plasma_energy_of_free_electrons_eV": 2.71, "least_unscreened_plasma_energy_over_polarisations_eV": 2.28, "polarisation_of_plasmon_and_onset": "across c", "lowest_plasmon_eV": 22.5, "interband_onset_eV": null, "reflectance_percent": {"450 nm": 52, "550 nm": 55, "633 nm": 64, "650 nm": 64}, "permittivity_at_633_nm": {"ε1": -8.3, "ε2": 23}, "interband_ε2": {"0.5 eV": 78, "0.75 eV": 61, "1 eV": 48, "1.25 eV": 45, "1.5 eV": 36, "2 eV": 21, "3 eV": 12, "5 eV": 8.1}, "plasmonic_quality_−ε1/ε2_at_633_nm": 0.37, "colour_CIELAB": {"L*": 80, "a*": 4, "b*": 5, "C*": 6}, "sunlight_absorbed_by_an_opaque_piece_percent": 39, "daylight_through_a_10_nm_film_percent": 24, "width_of_hyperbolic_range_eV": 0.0, "absorption_of_a_small_sphere_in_water_um2_per_um3": {"400 to 700 nm": 17, "700 to 1350 nm": 3.7}, "mean_interband_ε2_from_800_to_2500_nm": 53}, "ground_state": {"method": "r²SCAN", "program": "dft", "energy_above_hull_meV_per_atom": 71, "magnetic_order": "none"}, "notes_on_the_results": {"notes": ["The free electrons' plasma energy is 2.71 eV (2.9 across c and 2.3 along c). The plasmon is given for light polarised across c, where the crystal conducts best. That polarisation's ε₁ first rises through zero at 0.42 eV, but with an ε₂ of 94 that is too damped to count as a plasmon. The lowest zero that is sharp, or has little loss, is the plasmon at 22.50 eV.", "For light polarised across c, the ε₂ of the transitions between bands is already over 1 at 0.3 eV, the lowest energy that is looked at, so no onset is given. A clear window, in which it stays under 1 just above the plasmon, is looked for only where the plasmon lies under 5 eV.", "The absorption of a small sphere of it in water has no strong, clear peak between 0.5 and 5 eV, but rises to 52 μm² per μm³ by 5 eV. The sphere's plasmon needs ε₁ near −3.5 and a small ε₂.", "From 2.87 eV to 4.48 eV, ε₁ is negative for one polarisation and positive for another, and that is the widest of several such stretches. But to count as hyperbolic it has to be larger in size than ε₂ in both, and no such range is 0.05 eV wide. Within that stretch it comes nearest at 3.32 eV, where ε is −1.3 + 11i across c and 1.2 + 9.0i along c."]}, "run_times": {"this_property": ["r²SCAN single point with independent-particle optics (9 atoms, 588 k-points, 139 bands, k·p interpolation between the k-points): 1.7 min on 4 vCPUs (AMD EPYC)."]}}